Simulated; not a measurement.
{"formula": "Fr2CuI5", "space_group": "Fmmm", "property": "electric field gradients and quadrupole couplings", "method": {"name": "r²SCAN+rVV10", "program": "dft", "known_error": "In our tests on 74 crystals, 83 quadrupole couplings of various elements lay typically 10% from the measured ones, and within 25% four times in five, though small ones can be far off."}, "notes": ["The gradients are for atoms at rest. Vzz is the tensor's principal value of largest size. A coupling is the size of eQVzz/h, for the isotope's tabulated quadrupole moment Q (Stone, IAEA, INDC(NDS)-0833, 2021). A site's number counts its element's sites in the structure's order.", "Spin–orbit coupling is left out, which can move the gradients at and beside I. In our tests it moved some heavy elements' by next to nothing, and Bi's in Bi₂Se₃ by over half.", "We haven't compared a gradient at Fr with measurement, so the known error doesn't cover it.", "The remaining notes are on the crystal's structure and ground state.", "Nearly all the compounds of Fr from which the hull is built are copies of like elements' compounds, so a missing competing phase is likelier than usual.", "r²SCAN binds monovalent Cu in halides too weakly against divalent Cu and the metal, by 0.3 to 0.5 eV for each Cu atom in our tests against measurement. So it makes the real CuCl, CuBr and CuI unstable, and halides with less Cu too stable.", "The gap of a halide in r²SCAN+rVV10 is typically 25 to 35% too narrow, by our tests."], "values": {"sites": {"Fr": {"Vzz_1e21_V_per_m2": 6.01, "asymmetry": 0.27}, "Cu": {"Vzz_1e21_V_per_m2": -6.78, "asymmetry": 0.52, "Vzz_axis": "along c (towards a neighbouring I)", "isotope": "63Cu", "quadrupole_coupling_size_MHz": 36.1, "highest_NQR_line_MHz": 18.8}, "I1": {"Vzz_1e21_V_per_m2": 128, "asymmetry": 0.03, "isotope": "127I", "quadrupole_coupling_size_MHz": 2125, "highest_NQR_line_MHz": 637}, "I2": {"Vzz_1e21_V_per_m2": 67.3, "asymmetry": 0.05, "isotope": "127I", "quadrupole_coupling_size_MHz": 1119, "highest_NQR_line_MHz": 335}, "I3": {"Vzz_1e21_V_per_m2": 30.5, "asymmetry": 0.01, "isotope": "127I", "quadrupole_coupling_size_MHz": 507, "highest_NQR_line_MHz": 152}}}, "structure": {"cell": {"a": 9.362, "b": 12.275, "c": 12.92}, "sites": [["Fr", "8f", 0.25, 0.25, 0.25], ["Cu", "4a", 0, 0, 0], ["I", "4b", 0, 0, 0.5], ["I", "8h", 0, 0.2557, 0], ["I", "8i", 0, 0, 0.1887]], "relaxed_in": "r²SCAN+rVV10", "starting_structure": "a guess, made by putting other elements into another crystal's structure, with its cell estimated from like compounds, by learned potentials and a fit to DFT's volumes"}, "ground_state": {"method": "r²SCAN+rVV10", "program": "dft", "energy_above_hull_meV_per_atom": 54, "magnetic_order": "none"}, "notes_on_the_results": {"notes": ["By Löwdin's projections, Cu's d orbitals hold 9.81 electrons, and dxy + dx²−y² − (dxz + dyz)/2 − dz² is +0.12, with z along the axis of Vzz. These counts move charge from anions to cations, so they compare only between sites with like neighbours, and to about 0.03 electron. A positive imbalance makes Vzz more positive, but uneven p orbitals, which aren't counted, often outweigh it.", "The remaining notes are on the crystal's structure and ground state.", "The crystal's relaxation began in space group Fmm2 with 8 atoms in the primitive cell, and ended within 0.03 Å of the higher symmetry of space group Fmmm."]}, "run_times": {"this_property": ["r²SCAN+rVV10 single point with electric field gradients (8 atoms, 105 k-points): 45 s on 4 vCPUs (Intel Xeon).", "r²SCAN+rVV10 single point (8 atoms, 105 k-points): 46 s on 4 vCPUs (Intel Xeon).", "Together these used 6.1 vCPU-minutes."]}}